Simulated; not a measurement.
{"step": "CH3CH2I* → C2H5* + I*", "covered_by": "(EtCp)*, 3 in the cell, or 1.9 a nm²", "abbreviations": {"EtCp": "ethylcyclopentadienyl, C7H9"}, "face": "Rh(111)", "about": "Part of a network of reactions for the thermal atomic layer deposition of Rh on itself. The slab was cut from the crystal at rev-vdW-DF2's lattice (a = 3.811 Å), and is 6.6 Å thick, with its lowest 50% of atoms held. In rev-vdW-DF2's tests of this slab with Cl, CO and an adatom, a finer k-mesh than the energies' moved an energy of adsorption by up to 0.01 eV (0.6%), a wider cell (where the site was the same) by 0.04 eV (2.1%), and more held layers by 0.06 eV (3.0%), where the percentages are of those energies' mean size. The clean slab has no moment in rev-vdW-DF2, but r²SCAN+rVV10 has a magnetic state that is 3 meV an atom lower, which isn't used.", "method": "Plane-wave PAW DFT in our DFT code. rev-vdW-DF2 made the structures and vibrations, from starts that learned potentials proposed, and r²SCAN+rVV10, optB88-vdW and RPBE are single points on those structures. optB88-vdW is close kin to rev-vdW-DF2, so their agreement shows little. RPBE has no dispersion, so it binds large fragments too weakly, to the slab and to each other. A star marks what is adsorbed. Energies are electronic, with no zero-point energy unless they say so. PET-MAD ran with D3 dispersion. The slab is Rh100, with its lowest 50 atoms held, in a cell of 1.57 nm² by 25 Å, with a dipole correction. Its k-mesh is 2×2 shifted for structures and 3×3 for energies, which are extrapolated from a Gaussian smearing of 0.2 eV. Each energy had a search for lower electronic states. rev-vdW-DF2's also tested for a magnet, and the other methods have spin only where it found one. In a bond or a structure the slab's atoms are marked (s) and the layer's (l), and z is from the slab's highest atom under the layer alone. Atoms count as bonded within 1.22 times the sum of their covalent radii plus 0.1 Å, and hollows of different stacking aren't told apart. Wavenumbers are with the slab held still, so by the reduced mass the stretch of a bond to one of its atoms is too low, by up to about half where that atom is much the lighter. The layer is held still too, so the stretch of a heavy atom's bond to one of its light atoms can be several times too low. The layer's copies are spectators, and whatever the equation names is added to them. Every structure has that same count, which stay whole on the slab but are arranged anew, and its energy is taken against the layer alone, as its own search arranged it, which needn't be the lowest way. What is added can squeeze the spectators into the rest of a small cell, which can cost more than on a wide face at this coverage. Only a metal atom that is added, bare or in a complex, may bond to spectators, and not if one of its ligands is their like. Any other bond to one counts as another species, and so as another step. Whether such a layer would form, or last at a process's temperature, isn't tested here. Each reactant and product is at its lowest found, in a cell of its own with the whole layer.", "the_layer_alone_in_rev-vdW-DF2": {"copies_by_their_bonds": {"C to 1 Rh (×5)": 3}}, "search": "The learned potential PET-MAD began 18 scans and 40 guesses with the bonds half made, tried tops in 112 further arrangements of the spectators, and refined the lowest. DFT tried 3 of its lowest paths, and a lower one may exist. Moves between sites, of the spectators too, are taken to be faster than the step.", "known_errors": ["Against 15 barriers of small molecules on Ru, Rh, Ir and NiAl, derived from measurements (three are those of functionals that match molecular beams, one of them RPBE), the mean absolute error was 0.41 eV (46% of the mean size) in rev-vdW-DF2, 0.50 (55%) in r²SCAN+rVV10, 0.35 (39%) in optB88-vdW and 0.16 (18%) in RPBE. On average rev-vdW-DF2 put the 7 from the gas 0.56 eV (77%) too low, the 5 splittings on the surface 0.29 eV (31%) too low and the 3 recombinations 0.28 eV (22%) too high. In rev-vdW-DF2, 29 differences between them of over 0.2 eV (0.87 on average) were 58% off, and 86% had the right sign. So rev-vdW-DF2 missed our pass mark (0.2 eV and 25%, with differences under 50% off and 85% right in sign). RPBE met it. Trends between faces are barely tested. No measured case had a halogen, a precursor or a large ligand, or was on Mo or a silicide.", "That check is of clean faces. Among spectators only two values were checked, water's binding among O on Ru and CO's barrier to burning among O on Rh (with 0.44 of a layer, against the measured 0.5), and the mean absolute error was 0.18 eV (20% of the mean size) in rev-vdW-DF2, 0.33 (37%) in r²SCAN+rVV10, 0.18 (21%) in optB88-vdW and 0.27 (30%) in RPBE. These are too few for a pass.", "A lower arrangement may exist. A fragment that is no step's reactant has seldom had such a start.", "Of 161 random states and tops on covered faces, a search twice as long from another seed found one lower by over 0.1 eV for 29 (18%), by 1.12 eV at most, and only a higher one for 25. It found one for 1 of the 2 that had none.", "In 14 random cases with no spin in the narrower cells, VASP's r²SCAN+rVV10 gave the saddles' heights over their two ends within 0.008 eV of this program's on average (1.0% of their mean size), and 0.04 eV at worst."], "outcome": "The top is a saddle that was converged on DFT's forces, with a negative curvature along its mode. DFT relaxations from its two sides gave the structures before and after it. Those could stop at 0.05 eV/Å, so either may be a shelf and no true minimum.", "top_above_the_reactants_eV": {"covered": {"rev-vdW-DF2": 0.36, "r²SCAN+rVV10": 0.39, "optB88-vdW": 0.36, "RPBE": 0.38, "range": "0.03 eV, 8% of their mean size (0.03 eV without RPBE)"}, "clean": {"rev-vdW-DF2": 0.39, "r²SCAN+rVV10": 0.39, "optB88-vdW": 0.4, "RPBE": 0.54}}, "top_above_the_free_molecule_eV": {"covered": {"rev-vdW-DF2": -0.76, "r²SCAN+rVV10": -0.88, "optB88-vdW": -0.81, "RPBE": 0.27, "range": "1.15 eV, 169% of their mean size (0.12 eV without RPBE)", "signs": "differ, but only by RPBE's"}, "clean": {"rev-vdW-DF2": -0.95, "r²SCAN+rVV10": -1.18, "optB88-vdW": -0.92, "RPBE": 0.22}}, "top_above_the_products_eV": {"covered": {"rev-vdW-DF2": 1.58, "r²SCAN+rVV10": 1.77, "optB88-vdW": 1.59, "RPBE": 1.6, "range": "0.19 eV, 12% of their mean size (0.19 eV without RPBE)"}, "clean": {"rev-vdW-DF2": 1.6, "r²SCAN+rVV10": 1.79, "optB88-vdW": 1.61, "RPBE": 1.55}}, "reaction_energy_eV": {"covered": {"rev-vdW-DF2": -1.22, "r²SCAN+rVV10": -1.38, "optB88-vdW": -1.23, "RPBE": -1.22, "range": "0.16 eV, 13% of their mean size (0.16 eV without RPBE)", "signs": "agree"}, "clean": {"rev-vdW-DF2": -1.21, "r²SCAN+rVV10": -1.4, "optB88-vdW": -1.21, "RPBE": -1.01}}, "rise_of_the_top_from_the_clean_face_eV": {"rev-vdW-DF2": 0.19, "r²SCAN+rVV10": 0.3, "optB88-vdW": 0.11, "RPBE": 0.04, "range": "0.26 eV, 162% of their mean size (0.19 eV without RPBE)", "signs": "agree"}, "rates": {"about": "By transition-state theory, at kT/h over the highest in free energy of the top and the two sides, with no tunnelling, diffusion or count of equivalent paths. Where two fragments meet, a constant is per site, and is to be multiplied by both coverages. The adsorbate's atoms vibrate harmonically on a rigid slab, with imaginary modes and those under 50 cm⁻¹ raised to that, which understates the entropy of what is loosely bound. They leave out the layer's own vibrations and the entropy of its arrangements.", "°C": [200, 300, 400], "forward": {"rev-vdW-DF2_zero_point_change_to_the_top_eV": -0.09, "rev-vdW-DF2_prefactor_over_the_top_at_300_°C_per_s": "8.3e+12", "log10_rate_constant_per_s": {"rev-vdW-DF2": [9.9, 10.5, 10.9], "r²SCAN+rVV10": [9.6, 10.2, 10.7], "optB88-vdW": [10.0, 10.6, 11.0], "RPBE": [9.7, 10.4, 10.8], "range": [0.4, 0.4, 0.3], "range_without_RPBE": [0.4, 0.4, 0.3]}}, "backward": {"rev-vdW-DF2_zero_point_change_to_the_top_eV": -0.07, "rev-vdW-DF2_prefactor_over_the_top_at_300_°C_per_s": "2.3e+13", "log10_rate_constant_per_s": {"rev-vdW-DF2": [-2.8, 0.1, 2.1], "r²SCAN+rVV10": [-4.8, -1.6, 0.7], "optB88-vdW": [-2.9, 0.0, 2.1], "RPBE": [-3.0, -0.1, 2.0], "range": [2.0, 1.7, 1.4], "range_without_RPBE": [2.0, 1.7, 1.4]}}, "from_the_gas": {"about": "Of an ideal gas that is trapped at every collision, and then either leaves or takes this step, on 15 sites a nm². It assumes a free way to where the path begins, which may be a ready hole in the layer, so the real chance may be orders of magnitude lower.", "collisions_per_site_and_s_at_10_Pa": [6500.0, 5900.0, 5400.0], "log10_chance_per_collision_if_the_way_in_is_free": {"rev-vdW-DF2": [0.0, 0.0, 0.0], "r²SCAN+rVV10": [0.0, 0.0, 0.0], "optB88-vdW": [0.0, 0.0, 0.0], "RPBE": [-5.7, -5.2, -4.7], "range": [5.7, 5.2, 4.7], "range_without_RPBE": [0.0, 0.0, 0.0]}}}, "in_rev-vdW-DF2": {"apart": {"CH3CH2I*": "I to 3 Rh", "C2H5*": "C to 1 Rh", "I*": "I to 3 Rh"}, "along_the_path": {"before": {"eV_against_the_top_on_the_structures_mesh": -0.35, "parting_C5–I8_Å": 2.3, "bonded": "I to 3 Rh"}, "top": {"eV_against_the_top_on_the_structures_mesh": 0.0, "parting_C5–I8_Å": 2.87, "bonded": "I to 3 Rh"}, "after": {"eV_against_the_top_on_the_structures_mesh": -1.5, "parting_C5–I8_Å": 3.62, "bonded": "C to 1 Rh; I to 3 Rh"}}, "at_the_top": {"bonds_to_the_slab_Å": {"I8–Rh(s)": [2.62, 2.63, 2.81]}, "own_bonds_Å": {"C1–H2": 1.12, "C1–H3": 1.1, "C1–H4": 1.11, "C1–C5": 1.48, "C5–H6": 1.1, "C5–H7": 1.09}, "bader_charge_e": -0.06, "bader_charges_e": {"C1": 0.02, "H2": 0.02, "H3": -0.01, "H4": 0.01, "C5": -0.13, "H6": 0.03, "H7": 0.02, "I8": -0.01}, "work_function_eV": {"the_layer_alone": 3.77, "with_it": 3.76}, "wavenumbers_cm-1": "281i 48 62 72 84 112 133 175 197 424 724 779 943 1047 1151 1322 1382 1392 1405 2710 2856 2933 2982 3091", "to_the_nearest_spectators_Å": ["H2–H(l) 2.31", "H6–H(l) 2.71", "I8–H(l) 3.26"], "structure_Å": "C1 0.00 0.00 3.11; H2 -0.37 0.50 2.18; H3 -0.83 -0.05 3.84; H4 0.77 0.69 3.52; C5 0.57 -1.33 2.80; H6 1.41 -1.38 2.10; H7 0.57 -2.12 3.56; I8 -1.77 -2.77 1.96; Rh(s) -3.34 -3.68 -0.18; Rh(s) -0.61 -3.71 -0.20; Rh(s) -1.99 -1.32 -0.21; H(l) -2.10 2.01 2.40; H(l) 3.83 -0.20 2.41; H(l) -3.52 -5.49 2.41"}}, "notes": ["Some of the clean face's values are from a cell of another width."], "doubts": ["The barrier to getting through the layer from the gas has no estimate here, and may be what limits this step."], "run_times": ["a search for a fragment's layers with the learned potential PET-MAD (196 atoms): 5,414 s on 16 vCPUs (AMD EPYC).", "anneals by molecular dynamics, and relaxations with a learned potential, and not DFT (148 atoms): 151 s on one shared H100.", "relaxations with a learned potential, and not DFT (148 atoms): 2 s on one shared H100.", "rev-vdW-DF2 relaxation of a slab in our DFT code, 4 runs (148 atoms): 280 to 813 s each on 16 vCPUs (AMD EPYC).", "rev-vdW-DF2 single point on a slab in our DFT code, with a search for lower electronic states, 4 runs (148 to 156 atoms): 108 to 1,848 s each on 16 vCPUs (AMD EPYC, Intel Xeon).", "a search for a fragment's poses with the learned potential PET-MAD (108 atoms): 525 s on 16 vCPUs (Intel Xeon).", "a search for a step's saddles with the learned potential PET-MAD, 2 runs (108 to 156 atoms): 1,770 to 2,105 s each on 16 vCPUs (AMD EPYC, Intel Xeon).", "a search for a fragment's poses among spectators with the learned potential PET-MAD (156 atoms): 606 s on 16 vCPUs (AMD EPYC).", "rev-vdW-DF2 search for a saddle and its ends in our DFT code, with the learned potential PET-MAD choosing the steps (156 atoms): 2,597 s on 16 vCPUs (Intel Xeon).", "r²SCAN+rVV10 single point on a slab in our DFT code, with a search for lower electronic states, 2 runs (148 to 156 atoms): 431 to 562 s each on 16 vCPUs (AMD EPYC).", "optB88-vdW single point on a slab in our DFT code, with a search for lower electronic states, 2 runs (148 to 156 atoms): 185 to 189 s each on 16 vCPUs (AMD EPYC, Intel Xeon).", "RPBE single point on a slab in our DFT code, with a search for lower electronic states, 2 runs (148 to 156 atoms): 86 to 149 s each on 16 vCPUs (AMD EPYC).", "rev-vdW-DF2 force constants of an adsorbate by finite differences in our DFT code, 2 runs (156 atoms): 811 to 1,379 s each on 16 vCPUs (AMD EPYC, Intel Xeon)."]}